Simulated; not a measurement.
{"formula": "Sc3As", "space_group": "I-4", "property": "relaxed structure and formation energy", "method": {"name": "r²SCAN", "program": "dft", "known_error": "On compounds other than oxides and halides in our tests, it missed measured formation enthalpies by 0.06 eV per atom and volumes by 1.6% on average. Its competing phases and elements may have used any of our builds. Put on one zero, their energies agreed within 0.13 meV per atom in nine of ten, but about one magnetic run in fifty ended in another state."}, "notes": ["A learned potential took the relaxation's first steps, and DFT finished it. No distortion of lower symmetry was looked for, except any that an order of spins or orbitals brings, so the crystal may be unstable against one.", "The hull is built from a list of measured and predicted phases of these elements, in the same method. Most of those were relaxed by a learned potential and then loosely by DFT, which in a few left the potential's cell as it was.", "In our tests the cohesive energies of 22 transition metals missed by 0.4 eV per atom on average, and a compound carries its elements' errors in proportion.", "The states at the Fermi level are averaged over about 0.1 eV.", "A label such as Sc1 counts that element's sites, in the structure's order.", "r²SCAN can give a metal moments that are too large, or that the real one lacks, and can choose the wrong order."], "caution": "Some of these results are doubtful; see the notes after them.", "values": {"formation_energy_eV_per_atom": -0.797, "energy_above_hull_meV_per_atom": 33, "cohesive_energy_eV_per_atom": 4.54, "band_gap_eV": 0.0, "states_at_fermi_level_per_eV_per_atom": 0.81, "unenhanced_sommerfeld_coefficient_mJ_per_K2_per_mol_of_atoms": 1.92, "density_g_per_cm3": 4.08, "volume_Å3_per_atom": 21.32, "magnetic_order": "antiferromagnetic", "kind_of_order_is_decided_in_this_method": false, "net_moment_μB_per_formula_unit": 0.0, "dimensions_of_bonding": 3, "is_polar": false, "nearest_neighbours_Å": {"Sc–As": 2.78}, "neighbours": {"Sc1": "4 As at 2.78 to 2.85 Å and 8 Sc at 3.17 to 3.53 Å", "Sc2": "2 As at 2.82 and 2.99 Å and 12 Sc at 3.07 to 3.53 Å", "Sc3": "3 As (1 at 2.79, 1 at 2.90 and 1 at 2.95 Å) and 10 Sc at 3.15 to 3.51 Å", "As": "9 Sc at 2.78 to 2.99 Å"}, "lowest_mixture_of_other_formulas": [{"formula": "Sc7As3", "space_group": "I4/mcm", "share_of_atoms": 0.833, "formation_energy_eV_per_atom": -0.996, "structure_is_from": "the Materials Project"}, {"formula": "Sc", "share_of_atoms": 0.167}], "energy_above_that_mixture_meV_per_atom": 33}, "structure": {"cell": {"a": 11.15, "c": 5.488}, "sites": [["Sc", "8g", 0.0339, 0.1397, 0.2291], ["Sc", "8g", 0.0831, 0.61, 0.002], ["Sc", "8g", 0.175, 0.7163, 0.5043], ["As", "8g", 0.0459, 0.1987, 0.7248]], "relaxed_in": "r²SCAN", "before_relaxation": {"source": "a calculated one from the Alexandria database", "space_group": "I-4", "cell": {"a": 11.158, "c": 5.493}, "sites": [["Sc", "8g", 0.0348, 0.1391, 0.2309], ["Sc", "8g", 0.0821, 0.6098, 0.0025], ["Sc", "8g", 0.1744, 0.716, 0.5015], ["As", "8g", 0.0467, 0.1991, 0.7263]]}}, "notes_on_the_results": {"notes": ["Through its 4 As, Sc1 shares edges with 7 Sc, and corners with 18 Sc (Sc–As–Sc 68 to 153°). Through its 2 As, Sc2 shares an edge with 1 Sc, and corners with 14 Sc (Sc–As–Sc 69 to 143°). Through its 3 As, Sc3 shares edges with 3 Sc, and corners with 18 Sc (Sc–As–Sc 68 to 142°).", "The formation energy is relative to hcp Sc (ferromagnetic in r²SCAN, unlike the real metal; the moments lower that metal by about 40 meV per Sc atom) and black As (not its usual form).", "Another structure of this formula, one built by analogy with a form of Sc₃P, in space group Pnma, lies 27 meV per atom below the crystal. That structure has a formation energy of −0.823 eV per atom and 21.7 Å³ per atom, and is listed with 16 atoms in its primitive cell. On its own mesh of k-points, that structure's gap is zero in r²SCAN.", "The magnetic order is undecided, since the lowest states are too close to rank with confidence."]}, "run_times": {"relaxation_and_ground_state": ["The learned potential PET-MAD, first guess at the structure, which DFT may not use (16 atoms): 25 s on 4 vCPUs (Intel Xeon).", "r²SCAN single point, 2 runs (16 atoms): 31 s (160 k-points, light settings) and 60 s (24 k-points, spin-polarised) on 4 vCPUs (Intel Xeon).", "r²SCAN single point, 62 runs (spin-polarised): from 22 s to 11 min (both of those: 16 atoms, 160 k-points, light settings) on 16 vCPUs, summing to 3.2 h.", "r²SCAN relaxation, 6 runs (16 atoms, spin-polarised): from 1.8 min to 10 min (both of those: 160 k-points, 5 steps) on 16 vCPUs (Intel Xeon), summing to 27 min.", "r²SCAN single point, 11 runs (16 atoms, 160 k-points, spin-polarised, light settings): 6.3 to 37 min each on 16 vCPUs, summing to 3.3 h.", "r²SCAN single point, with its SCF unconverged (16 atoms, 160 k-points, spin-polarised, light settings): 7.8 min on 16 vCPUs (AMD EPYC).", "r²SCAN single point with band energies (16 atoms, 320 k-points, bands at 182 k-points, spin-polarised): 3.0 min on 16 vCPUs (Intel Xeon).", "Together these used 114 vCPU-hours."]}}